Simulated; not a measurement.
{"formula": "BaLaMg10", "space_group": "Pmmm", "property": "relaxed structure and formation energy", "method": {"name": "r²SCAN", "program": "dft", "known_error": "On alloys and other crystals with few anions or none in our tests, it missed measured formation enthalpies by 0.05 eV per atom and volumes by 1.5% on average. Its competing phases and elements may have used one too. Put on one zero, their energies agreed within 0.13 meV per atom in nine of ten, but about one magnetic run in fifty ended in another state."}, "notes": ["A learned potential took the relaxation's first steps, and DFT finished it. No distortion of lower symmetry was looked for, except any that an order of spins or orbitals brings, so the crystal may be unstable against one.", "The hull is built from a list of measured and predicted phases of these elements, in the same method. Most of those were relaxed by a learned potential and then loosely by DFT, which in a few left the potential's cell as it was.", "The states at the Fermi level are averaged over about 0.1 eV.", "A label such as Mg1 counts that element's sites, in the structure's order.", "The formation energy is relative to bcc Ba, double hcp La and hcp Mg.", "Our list of phases has no other structure of this formula, so none was compared."], "values": {"formation_energy_eV_per_atom": -0.077, "energy_above_hull_meV_per_atom": 21, "cohesive_energy_eV_per_atom": 2.0, "band_gap_eV": 0.0, "states_at_fermi_level_per_eV_per_atom": 0.55, "unenhanced_sommerfeld_coefficient_mJ_per_K2_per_mol_of_atoms": 1.31, "density_g_per_cm3": 2.59, "volume_Å3_per_atom": 27.7, "magnetic_order": "none", "dimensions_of_bonding": 3, "is_polar": false, "nearest_neighbours_Å": {"Mg–Mg": 3.01, "La–Mg": 3.48, "Ba–Mg": 3.62}, "neighbours": {"Ba": "18 Mg at 3.62 to 4.07 Å", "La": "18 Mg at 3.48 to 3.98 Å", "Mg1": "8 Mg (4 at 3.02 and 4 at 3.04 Å) and 4 La at 3.98 Å [icosahedron]", "Mg2": "8 Mg (4 at 3.13 and 4 at 3.17 Å) and 4 Ba at 3.98 Å [icosahedron]", "Mg3": "9 Mg at 3.04 to 3.56 Å, 2 La at 3.54 Å and 1 Ba at 3.64 Å", "Mg4": "8 Mg (4 at 3.06, 2 at 3.13 and 2 at 3.56 Å), 1 La at 3.48 Å and 2 Ba at 3.62 Å", "Mg5": "8 Mg at 3.01 to 3.18 Å, 2 La at 3.89 Å and 2 Ba at 4.07 Å [icosahedron]"}, "lowest_mixture_of_other_formulas": [{"formula": "Ba2Mg17", "space_group": "R-3m", "share_of_atoms": 0.537, "formation_energy_eV_per_atom": -0.068, "structure_is_from": "the Materials Project"}, {"formula": "LaMg3", "space_group": "Fm-3m", "share_of_atoms": 0.333, "formation_energy_eV_per_atom": -0.152, "structure_is_from": "the Materials Project"}, {"formula": "Ba6Mg23", "space_group": "Fm-3m", "share_of_atoms": 0.13, "formation_energy_eV_per_atom": -0.084, "structure_is_from": "the Materials Project"}], "energy_above_that_mixture_meV_per_atom": 21}, "structure": {"cell": {"a": 5.008, "b": 6.189, "c": 10.722}, "sites": [["Ba", "1a", 0, 0, 0], ["La", "1g", 0, 0.5, 0.5], ["Mg", "1d", 0.5, 0, 0.5], ["Mg", "1f", 0.5, 0.5, 0], ["Mg", "2q", 0, 0, 0.3398], ["Mg", "2r", 0, 0.5, 0.1751], ["Mg", "4v", 0.5, 0.2567, 0.2606]], "relaxed_in": "r²SCAN", "before_relaxation": {"source": "a calculated one from the Alexandria database", "space_group": "Pmmm", "cell": {"a": 5.044, "b": 6.167, "c": 10.689}, "sites": [["Ba", "1a", 0, 0, 0], ["La", "1g", 0, 0.5, 0.5], ["Mg", "1d", 0.5, 0, 0.5], ["Mg", "1f", 0.5, 0.5, 0], ["Mg", "2q", 0, 0, 0.3402], ["Mg", "2r", 0, 0.5, 0.175], ["Mg", "4v", 0.5, 0.2559, 0.2606]]}}, "notes_on_the_results": {"notes": ["The relaxed crystal is itself among the listed phases, one from Alexandria.", "No moments survive from a start with parallel spins."]}, "run_times": {"relaxation_and_ground_state": ["The learned potential PET-MAD, first guess at the structure, which DFT may not use (12 atoms): 12 s on 4 vCPUs (AMD EPYC).", "r²SCAN single point, 3 runs (12 atoms): from 12 s (108 k-points, light settings) to 33 s (108 k-points, spin-polarised, light settings) on 4 vCPUs (AMD EPYC), summing to 62 s.", "r²SCAN single point (12 atoms, 280 k-points): 10 s on 16 vCPUs (AMD EPYC).", "r²SCAN relaxation (12 atoms, 120 k-points, 5 steps): 12 s on 16 vCPUs (AMD EPYC).", "r²SCAN single point with band energies (12 atoms, 144 k-points, bands at 150 k-points): 11 s on 16 vCPUs (AMD EPYC).", "Together these used 14 vCPU-minutes."]}}